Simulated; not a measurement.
{"formula": "La3FeBi", "space_group": "Amm2", "property": "altermagnetism and spin splitting", "method": {"name": "r²SCAN+rVV10", "program": "dft", "known_error": "Its classing of a given order agreed with a second analysis for all 137 antiferromagnets in our tests, so it is as sure as the calculated order and structure."}, "notes": ["The values leave out spin–orbit coupling.", "The remaining notes are on the crystal's structure and ground state.", "r²SCAN puts the magnetic metals Cr, Fe and Co too low in energy beside many of their compounds, so one that has been made can seem unstable, most of all where that element is among its competing phases.", "r²SCAN+rVV10 can give a metal moments that are too large, or that the real one lacks, and can choose the wrong order."], "caution": "The crystal's structure or ground state is in some doubt; see the notes after the results.", "values": {"is_altermagnet": false, "largest_spin_moment_within_a_sphere_μB": 2.14}, "structure": {"cell": {"a": 4.707, "b": 14.674, "c": 8.675}, "sites": [["La", "2a", 0, 0, 0], ["La", "2b", 0.5, 0, 0.3179], ["La", "4d", 0, 0.2042, 0.3432], ["La", "4e", 0.5, 0.1092, 0.6739], ["Fe", "2a", 0, 0, 0.4056], ["Fe", "2a", 0, 0, 0.6691], ["Bi", "4e", 0.5, 0.174, 0.053]], "relaxed_in": "r²SCAN+rVV10", "starting_structure": "a calculated one from the Alexandria database"}, "ground_state": {"method": "r²SCAN+rVV10", "program": "dft", "energy_above_hull_meV_per_atom": 126, "magnetic_order": "antiferromagnetic"}, "notes_on_the_results": {"notes": ["In the calculated order, spins are parallel out to 2.29 Å, and opposed in all of the Fe1–Fe1 pairs at 4.71 Å and in all of the Fe2–Fe2 pairs at 4.71 Å. An element's sites are numbered as they come in the structure. The real crystal's pattern can be another.", "It isn't an altermagnet, since a translation takes one spin's atoms to the other's, which makes the two spins' bands the same at every k-point. None of the orders that were searched is one.", "The remaining notes are on the crystal's structure and ground state.", "The crystal's relaxation began in space group Pm with 10 atoms in the primitive cell, and ended within 0.03 Å of the higher symmetry of space group Amm2.", "Against the structure on which the magnetic orders were first compared, the lowest one's relaxation strains the crystal by up to 2.7% and shifts atoms by up to 0.07 Å."]}}